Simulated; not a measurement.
{"formula": "CeIrGe3", "space_group": "I4mm", "property": "relaxed structure and formation energy", "method": {"name": "r²SCAN", "program": "dft", "known_error": "On alloys and other crystals with few anions or none in our tests, it missed measured formation enthalpies by 0.05 eV per atom and volumes by 1.5% on average."}, "notes": ["A learned potential took the relaxation's first steps, and DFT finished it. No distortion of lower symmetry was looked for, except any that an order of spins or orbitals brings, so the crystal may be unstable against one.", "The values with spin–orbit coupling rest on a further run, with no atom moved and the spins started along c. All the others leave it out.", "The hull is built from a list of measured and predicted phases of these elements, in the same method. Most of those were relaxed by a learned potential and then loosely by DFT, which in a few left the potential's cell as it was.", "In our tests the cohesive energies of 22 transition metals missed by 0.4 eV per atom on average, and a compound carries its elements' errors in proportion.", "The states at the Fermi level are averaged over about 0.1 eV.", "A label such as Ge1 counts that element's sites, in the structure's order.", "The formation energy is relative to fcc Ce, fcc Ir and diamond Ge.", "Our list of phases has no other structure of this formula, so none was compared.", "r²SCAN leaves the 4f electron of trivalent Ce at the Fermi level, which can make an insulator a metal. A partly filled 4f shell has several states in r²SCAN, and a calculation can end in one that is up to 0.1 eV per atom above the lowest.", "r²SCAN can give a metal moments that are too large, or that the real one lacks, and can choose the wrong order.", "The moment on Ce is the spin alone, without the orbital moment, which opposes the spin and is usually larger."], "structure": {"cell": {"a": 4.419, "c": 10.062}, "sites": [["Ce", "2a", 0, 0, 0], ["Ir", "2a", 0, 0, 0.3387], ["Ge", "2a", 0, 0, 0.5767], ["Ge", "4b", 0, 0.5, 0.2346]], "relaxed_in": "r²SCAN", "before_relaxation": {"source": "a calculated one from the Materials Project", "space_group": "I4mm", "cell": {"a": 4.418, "c": 10.068}, "sites": [["Ce", "2a", 0, 0, 0], ["Ir", "2a", 0, 0, 0.3387], ["Ge", "2a", 0, 0, 0.5768], ["Ge", "4b", 0, 0.5, 0.2342]]}}, "values": {"formation_energy_eV_per_atom": -0.731, "energy_above_hull_meV_per_atom": 0, "cohesive_energy_eV_per_atom": 5.28, "band_gap_eV": 0.0, "states_at_fermi_level_per_eV_per_atom": 0.28, "unenhanced_sommerfeld_coefficient_mJ_per_K2_per_mol_of_atoms": 0.67, "density_g_per_cm3": 9.3, "volume_Å3_per_atom": 19.65, "magnetic_order": "antiferromagnetic", "kind_of_order_is_decided_in_this_method": true, "net_moment_μB_per_formula_unit": 0.0, "formation_energy_with_spin_orbit_eV_per_atom": -0.725, "band_gap_with_spin_orbit_eV": 0.0, "states_at_fermi_level_with_spin_orbit_per_eV_per_atom": 0.29, "dimensions_of_bonding": 3, "is_polar": true, "nearest_neighbours_Å": {"Ir–Ge": 2.39, "Ce–Ge": 3.22}, "neighbours": {"Ce": "12 Ge (4 at 3.22, 4 at 3.23 and 4 at 3.47 Å) and 5 Ir (1 at 3.41 and 4 at 3.52 Å)", "Ir": "5 Ge (1 at 2.39 and 4 at 2.45 Å) and 5 Ce (1 at 3.41 and 4 at 3.52 Å)", "Ge1": "1 Ir at 2.39 Å, 4 Ge at 2.72 Å and 4 Ce at 3.22 Å", "Ge2": "2 Ir at 2.45 Å (129° apart), 2 Ge at 2.72 Å and 4 Ce (2 at 3.23 and 2 at 3.47 Å) [4 more Ge at 3.12 Å]"}, "lowest_mixture_of_other_formulas": [{"formula": "CeIrGe2", "space_group": "Immm", "share_of_atoms": 0.8, "formation_energy_eV_per_atom": -0.872, "structure_is_by_analogy": true}, {"formula": "Ge", "share_of_atoms": 0.2}], "energy_above_that_mixture_meV_per_atom": -33}, "measured": ["The measured magnetic order of its Ce atoms is antiferromagnetic, at low temperature (quoted by Kimura and Bonalde, arXiv:1201.1648, 2012).", "The measured Néel temperature of its Ce atoms is 8.5 K, by heat capacity, on a polycrystal (Anand et al., arXiv:1802.00388, 2018).", "The measured direction of the moments of its Ce atoms is along c, at 1.5 K, by neutron diffraction, on a powder (Anand et al., arXiv:1802.00388, 2018).", "The measured effective moment of the f ion is 2.55 μB, fitted from 100 to 350 K, from a Curie–Weiss fit, on a polycrystal (Anand et al., arXiv:1802.00388, 2018).", "The measured Sommerfeld coefficient is 80 mJ/K² per mole of formula units (quoted by Kimura and Bonalde, arXiv:1201.1648, 2012).", "A real order can be non-collinear, or repeat over a longer distance than any of the few arrangements that are calculated.", "Measured: Sommerfeld coefficient 16 mJ/(K²·mol of atoms) (BaNiSn3 type).", "Measured: band gap 0 eV (BaNiSn3 type, a metal, no gap)."], "notes_on_the_results": {"notes": ["The relaxed crystal is itself among the listed phases, one from the Materials Project, and the Materials Project or the COD lists a sample in its space group.", "Its electrons could fill whole bands, but these overlap the next by at least 0.90 eV."]}, "run_times": {"relaxation_and_ground_state": ["r²SCAN single point, 7 runs: from 21 s (5 atoms, 512 k-points, light settings) to 3.4 min (10 atoms, 256 k-points, spin-polarised, light settings) on 4 vCPUs (AMD EPYC), summing to 9.7 min.", "r²SCAN single point, 2 runs (10 atoms, spin-polarised): 29 s (256 k-points, light settings) and 3.3 min (512 k-points) on 16 vCPUs (AMD EPYC).", "r²SCAN relaxation (5 atoms, 400 k-points, spin-polarised, 5 steps): 2.3 min on 4 vCPUs (AMD EPYC).", "r²SCAN single point with band energies (10 atoms, 512 k-points, bands at 314 k-points, spin-polarised): 3.8 min on 16 vCPUs (AMD EPYC).", "r²SCAN single point with density of states (10 atoms, 98 k-points, 784-point k-mesh for the density of states, spin-polarised): 90 s on 16 vCPUs (AMD EPYC).", "r²SCAN+SOC single point with density of states (10 atoms, 98 k-points, 784-point k-mesh for the density of states): 5.2 min on 16 vCPUs (AMD EPYC).", "Together these used 4.6 vCPU-hours."]}}